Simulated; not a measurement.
{"formula": "Ce2Pt9Al16", "space_group": "Immm", "property": "orbital make-up of the electronic states", "method": {"name": "r²SCAN, with Löwdin's projections of the states", "program": "our DFT code", "known_error": "In our tests on 61 crystals, our DFT code and VASP agreed within 0.05 eV on a centre and 1 point on a share nine times in ten, but another choice of orbitals often changes a share by 10 to 60% of itself, and typically moves a centre by 0.1 eV, or by 0.3 for an early metal's d and 0.7 for a metal's p."}, "notes": ["Our DFT code projects the states on free atoms' orbitals, made orthogonal by Löwdin's method, and our own script averages over energy, so counts and shares are approximate.", "A shell's centre is the mean energy of the middle 80% of its filled states, over all its element's atoms, and its marks are the means around their 10% and 90% points. Its count includes its share of the bonds, so a formally empty shell has one too.", "Energies are from the Fermi level, and states are counted down to −12 eV, or −17 for Ce 5d and Al 3p. A shell may have gaps between its marks, so its centre is a mean and needn't be a level. Weight in a distant band can pull a mark far out, and the centre too.", "Densities of states are of both spins, and are converged to about 5%, except beside narrow peaks and in dips. Those at the Fermi level are averaged over about 0.1 eV, so beside a steep edge they take in its tail.", "The rest of the states lies in shells that aren't named, such as most elements' outer s, or in no orbital, as between the atoms. Most metals' empty p shells aren't projected on, so their neighbours' counts and shares take in part of that weight.", "The d shell of Ce is wide enough to take in part of the neighbours' states, so its weight in the filled states and at the Fermi level can be too high.", "These states are calculated without spin–orbit coupling, which would split Ce 4f and Pt 5d.", "The remaining notes are on the crystal's structure and ground state.", "r²SCAN leaves the 4f electron of trivalent Ce at the Fermi level, which can make an insulator a metal. A partly filled 4f shell has several states in r²SCAN, and a calculation can end in one that is up to 0.1 eV per atom above the lowest.", "r²SCAN can give a metal moments that are too large, or that the real one lacks, and can choose the wrong order."], "caution": "The crystal's structure or ground state is in some doubt; see the notes after the results.", "structure": {"cell": {"a": 4.149, "b": 11.949, "c": 18.265}, "sites": [["Ce", "4i", 0, 0, 0.2278], ["Pt", "2a", 0, 0, 0], ["Pt", "4h", 0, 0.249, 0.5], ["Pt", "4j", 0.5, 0, 0.3758], ["Pt", "8l", 0, 0.314, 0.3401], ["Al", "4g", 0, 0.3864, 0], ["Al", "4j", 0.5, 0, 0.0868], ["Al", "8l", 0, 0.1184, 0.3923], ["Al", "8l", 0, 0.1711, 0.0793], ["Al", "8l", 0, 0.3076, 0.2038]], "relaxed_in": "r²SCAN", "starting_structure": "a calculated one from the Materials Project"}, "values": {"filled_shells": {"Ce 5d": {"electrons_per_atom": 2.2, "centre_eV": -2.66, "lower_mark_eV": -6.6, "upper_mark_eV": -0.4}, "Ce 4f": {"electrons_per_atom": 1.1, "centre_eV": -0.4, "lower_mark_eV": -1.9, "upper_mark_eV": -0.1}, "Pt 5d": {"electrons_per_atom": 9.0, "centre_eV": -4.44, "lower_mark_eV": -6.2, "upper_mark_eV": -2.7}, "Al 3p": {"electrons_per_atom": 2.1, "centre_eV": -4.13, "lower_mark_eV": -8.3, "upper_mark_eV": -0.8}}, "states_at_the_fermi_level_per_eV_per_atom": 0.35, "mean_states_per_eV_per_atom_in_ranges_from_the_fermi_level": {"−1.5 to 0 eV": 0.42, "−0.3 to 0 eV": 0.37, "0 to 0.3 eV": 0.28, "0 to 1.5 eV": 0.66}, "shares_at_the_fermi_level_percent": {"Al 3p": 36, "Ce 4f": 26, "Pt 5d": 13, "Ce 5d": 10, "the rest": 13}, "states_at_the_fermi_level_per_eV_per_atom_of_its_element": {"Ce 5d": 0.5, "Ce 4f": 1.26, "Pt 5d": 0.14, "Al 3p": 0.22}}, "ground_state": {"method": "r²SCAN", "program": "our DFT code", "energy_above_hull_meV_per_atom": 3, "magnetic_order": "ferrimagnetic", "kind_of_order_is_decided_in_this_method": false}, "notes_on_the_results": {"notes": ["Within 1.5 eV of the Fermi level the density of states, per eV and atom and averaged over about 0.1 eV, is highest (1.92) at +1.45 eV. Within 1.5 eV of the Fermi level it is lowest (0.27) at +1.05 eV.", "The remaining notes are on the crystal's structure and ground state.", "The magnetic order is undecided, since the states that were compared may fill their orbitals differently."]}, "run_times": {"this_property": ["Our DFT code, r²SCAN single point with density of states, 2 runs (54 atoms, 384-point k-mesh for the density of states, spin-polarised): 9.6 min (81 k-points) and 31 min (195 k-points) on 16 vCPUs (AMD EPYC)."]}}